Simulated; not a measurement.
{"formula": "Ba3NpHf2O9", "space_group": "P-3m1", "property": "effective masses", "method": {"name": "r²SCAN without spin–orbit coupling or phonons, as the bare bands' conductivity masses, averaged over each edge's carriers at 300 K", "program": "The DFT code and BoltzTraP2 26.3.1"}, "notes": ["A carrier's mass is the harmonic mean over directions.", "The distance to the next band is the least at one k-point, among the states within 0.1 eV of the edge.", "The masses are averaged over magnetic domains.", "The moments are held in their order, which a real crystal may have lost at 300 K. Another order, even of nearly the same energy, can halve or double a heavy mass.", "Values are capped at 50 mₑ. A heavier mass is only rough, and the interpolation's noise can make it far too light.", "In reality an actinide's 5f bands are much changed by spin–orbit coupling and by correlation, which are left out, so the figures for any edge that is made of them are only a rough guide.", "The remaining notes are on the crystal's structure and ground state.", "A partly filled 5f shell has several states in r²SCAN, and a calculation can end in one that is up to 0.1 eV per atom above the lowest, with another gap and another ranking of the magnetic orders.", "The ground state's moments on neptunium are the spins alone, without the orbital moments that spin–orbit coupling brings. The real moments on neptunium, and their order, may be quite different, or they may vanish.", "r²SCAN puts the filled 5f levels of neptunium too high and the empty ones too low, so the real gap may be much wider than r²SCAN's, as it was by 1.5 to 2 eV in our tests of three dioxides.", "With spin–orbit coupling a gap in r²SCAN is usually too narrow, so it needn't be nearer the real one than the gap without.", "r²SCAN can choose the wrong magnetic order, or give one to a crystal that really has none."], "caution": "Some of these results are doubtful; see the notes after them.", "values": {"electron_mass_mₑ": 41, "electron_masses_by_direction_mₑ": {"in the ab plane": "over 50", "along c": 14}, "electron_density_of_states_mass_mₑ": 17, "effective_density_of_conduction_states_at_300_K_per_cm3": 1.7e+21, "distance_to_the_next_conduction_band_of_its_spin_eV": 0.19, "hole_mass_mₑ": 18, "hole_masses_by_direction_mₑ": {"in the ab plane": 14, "along c": 40}, "hole_density_of_states_mass_mₑ": 15, "effective_density_of_valence_states_at_300_K_per_cm3": 1.5e+21, "distance_to_the_next_valence_band_of_its_spin_eV": 0.0}, "structure": {"cell": {"a": 6.02, "c": 7.398}, "sites": [["Ba", "1a", 0, 0, 0], ["Ba", "2d", "1/3", "2/3", 0.328], ["Np", "1b", 0, 0, 0.5], ["Hf", "2d", "1/3", "2/3", 0.8401], ["O", "3e", 0.5, 0, 0], ["O", "6i", 0.1721, 0.8279, 0.6761]], "relaxed_in": "r²SCAN", "starting_structure": "a calculated one from the Alexandria database"}, "ground_state": {"method": "r²SCAN", "program": "dft", "energy_above_hull_meV_per_atom": 19, "magnetic_order": "antiferromagnetic", "kind_of_order_is_decided_in_this_method": false}, "notes_on_the_results": {"notes": ["Electrons: 630 mₑ in the ab plane and 14.2 along c, with a harmonic mean of 40.9. Their density-of-states mass, with all bands and valleys, is 16.7 mₑ. At the edge's own wavevector, the next band of its spin lies 0.19 eV higher. Among the states within 0.1 eV of the edge, that vertical distance is no smaller.", "The gap of these bands, 1.72 eV, is well under HSE06's, 3.71, so their edges may be other states than the real ones, or have other shapes.", "The magnetic cell is twice as large as the crystal's primitive cell. That folds the bands, so the next band can be the same one, brought from another wavevector.", "The remaining notes are on the crystal's structure and ground state.", "The magnetic order is undecided, since the states that were compared may fill their orbitals differently.", "The ground state's band edges weren't searched for again with spin–orbit coupling, so its gap with that may be too wide."], "on_the_method": {"known_error": "We have no test on magnets or on bands as narrow as its electrons' and holes', whose masses depend strongly on the functional, and whose real carriers often hop as small polarons."}}, "run_times": {"this_property": ["r²SCAN single point with band energies, 5 runs (30 atoms, 72 k-points, spin-polarised): from 6.2 min (bands at 320 k-points) to 12 min (bands at 14 k-points) on 16 vCPUs, summing to 53 min.", "BoltzTraP2, band interpolation and Boltzmann transport (30 atoms, 16 bands, 222 irreducible k-points): 5 s on 4 vCPUs (Intel Xeon).", "Together these used 14 vCPU-hours."]}}